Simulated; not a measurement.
{"formula": "Mg3SeS2", "space_group": "Cc", "property": "refractive index and optical absorption", "method": {"name": "r²SCAN by independent particles, moved to HSE06's gap, without excitons, local fields, phonons or spin–orbit coupling", "program": "dft", "known_error": "In our tests on 54 crystals with direct gaps over 1.2 eV, it missed the refractive index measured below the gap by 3% on average, while Abbe numbers were about a quarter too high, and absorption near the edge was often only half the measured."}, "notes": ["The remaining notes are on the crystal's structure and ground state.", "The gap in r²SCAN is typically 20 to 30% too narrow, by our tests."], "values": {"refractive_index_at_long_wavelengths": 2.01, "electronic_permittivity": 4.05, "refractive_index_at_589_nm": 2.08, "birefringence_at_long_wavelengths": 0.0, "birefringence_at_589_nm": 0.001, "abbe_number": 22, "onset_of_direct_absorption_at_1_per_μm_eV": 4.15, "onset_above_band_gap_eV": 0.07, "onset_of_direct_absorption_at_10_per_μm_eV": 5.07, "direct_absorption_at_589_nm_per_μm": 0, "efficiency_of_an_ideal_solar_cell_0.5_μm_thick_by_direct_absorption_percent": 0.0}, "structure": {"cell": {"a": 7.048, "b": 12.214, "c": 7.043, "beta": 109.4}, "sites": [["Mg", "4a", 0, 0.0828, 0], ["Mg", "4a", 0.0153, 0.2435, 0.5009], ["Mg", "4a", 0.0179, 0.4105, 0.013], ["Se", "4a", 0.3858, 0.0851, 0.1286], ["S", "4a", 0.3856, 0.2524, 0.6301], ["S", "4a", 0.3863, 0.4172, 0.1297]], "relaxed_in": "r²SCAN", "starting_structure": "a calculated one from the Alexandria database"}, "ground_state": {"method": "r²SCAN", "program": "dft", "energy_above_hull_meV_per_atom": 27, "magnetic_order": "none"}, "notes_on_the_results": {"notes": ["Every transition is moved up by 0.34 eV, which makes the least direct gap 4.08 eV, as in HSE06. That is also its band gap.", "The transition across r²SCAN's least direct gap, at Γ, is allowed: its Kane energy 2|p|²/m is 3.50 eV, as a mean over polarisations. Another strong transition lies only 0.08 eV higher, and isn't counted.", "Some polarisation reaches 1 per μm at 4.10 eV, and at 4.18 eV all of them do, a spread of 0.08 eV. The first polarisation lies along c and the last along b, 90° apart.", "Up to 11 eV, the mean ε₂, smoothed, has peaks of 9.4 at 6.7 eV and 8.3 at 8.2 eV.", "The onsets share the error of HSE06's gap. In our tests on crystals other than halides to which it gave 4 to 6 eV, HSE06 missed 14 measured band gaps by 0.4 eV on average, nearly always too narrow, and 28 edges of absorption by as much, either way."]}, "run_times": {"this_property": ["HSE06 single point with band energies (12 atoms, 3×3×3 k-mesh, bands at 6 k-points): 40 s on 16 vCPUs (Intel Xeon).", "r²SCAN single point with independent-particle optics, 2 runs (12 atoms, 4×4×4 k-mesh): 22 s (1 k-point for the optics, 28 empty bands) and 12 min (53 empty bands) on 4 vCPUs (AMD EPYC).", "Together these used 60 vCPU-minutes."]}}